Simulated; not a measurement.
{"formula": "BaLa2Ge2S8", "space_group": "Cc", "property": "second-order optical susceptibility", "method": {"name": "r²SCAN perturbation theory to third order, for the electrons at low frequency with the ions held, on the structure from r²SCAN+rVV10", "program": "The DFT code, with our own scripts for the figures over directions", "known_error": "In our tests on 17 crystals with gaps over 1.5 eV in r²SCAN, a main entry was typically 15% from the one measured with infrared light and at worst 3 times it, in NaNO₂, and small entries were far rougher."}, "notes": ["The response has local fields but no excitons, and keeps r²SCAN's own gap, which is about 2.8 eV on its k-mesh, though a mesh can miss the band edges.", "d is half of χ⁽²⁾, in Voigt's notation with x along a, y along b and z normal to both. Symmetry, and Kleinman's at low frequency, gives the entries that aren't listed, and all change sign in the inverted crystal.", "A powder's d is Kurtz and Perry's root mean square over orientations, which ignores phase matching. The largest d is a size, without its sign.", "Miller's ratio is the powder's d over the cube of the mean linear susceptibility.", "A direction in square brackets is a lattice vector's.", "The remaining notes are on the crystal's structure and ground state.", "The gap in r²SCAN+rVV10 is typically 20 to 30% too narrow, by our tests."], "values": {"powder_d_pm_per_V": 4.36, "largest_d_with_pump_and_harmonic_polarised_alike_pm_per_V": 8.65, "light_polarised_for_that_d": "along [2 0 −1]", "d_pm_per_V": {"d11": -7.8, "d12": -2.38, "d31": 2.06, "d33": 1.57, "d32": -0.9, "d13": -0.5}, "refractive_indices_for_light_polarised": {"at θ = 68° from z and φ = 0° from x": 2.262, "along b": 2.28, "at θ = 22° from z and φ = 180° from x": 2.326}, "miller_ratio_pm_per_V": 0.057}, "structure": {"cell": {"a": 15.631, "b": 9.332, "c": 10.44, "beta": 118.52}, "sites": [["Ba", "4a", 0, 0.0735, 0], ["La", "4a", 0.1746, 0.4432, 0.4849], ["La", "4a", 0.3308, 0.0963, 0.9884], ["Ge", "4a", 0.0888, 0.2669, 0.7224], ["Ge", "4a", 0.2599, 0.2366, 0.2578], ["S", "4a", 0.0034, 0.4057, 0.7897], ["S", "4a", 0.0091, 0.2712, 0.4793], ["S", "4a", 0.1091, 0.0548, 0.8222], ["S", "4a", 0.1165, 0.3358, 0.1798], ["S", "4a", 0.2393, 0.3506, 0.796], ["S", "4a", 0.2626, 0.0134, 0.19], ["S", "4a", 0.33, 0.2366, 0.5006], ["S", "4a", 0.3367, 0.3661, 0.1636]], "relaxed_in": "r²SCAN+rVV10", "starting_structure": "a guess, made by putting other elements into another crystal's structure, and relaxing or resizing it with learned potentials"}, "ground_state": {"method": "r²SCAN+rVV10", "program": "dft", "energy_above_hull_meV_per_atom": 0, "magnetic_order": "none"}, "run_times": {"this_property": ["r²SCAN DFPT Raman tensors and χ⁽²⁾ with their ground state (26 atoms, 3×3×3 k-mesh, further k-points of its own for the field's response): 11 min on 16 vCPUs (Intel Xeon)."]}}